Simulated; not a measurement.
{"material": "amorphous La₀.₉Si₀.₁O₁.₅₅ on GaAs", "family": "amorphous insulators on silicon, germanium and other cubic channels", "design": {"channel": "GaAs", "host": "La", "guest": "Si", "share": 0.1, "nitrogen": 0}, "what": "one cell of amorphous La₀.₉Si₀.₁O₁.₅₅", "formula": "La34O59Si4", "method": "Quenched from the melt with the learned potential PET-MAD, which also gave the vibrations, and relaxed with its cell in r²SCAN (our DFT code). The gap with vibrations is from one snapshot, so its difference from the gap at rest is noisy. A gap is at Γ. It passes over one filled level for every 20 anions, and up to as many empty ones that are spread over fewer than ten atoms. The optical permittivity is from r²SCAN in VASP.", "check_against_measurements": {"summary": "This method failed its check, against internal photoemission from one group on 12 channels and photoemission from seven groups on silicon. Between channels, a change in the insulator's conduction edge over the channel's valence edge was 0.68 eV off (root mean square), where 0.5 was allowed and predicting no change gives 0.70. A change of insulator was 0.69 eV off for electrons, against 0.64, and 0.87 for holes, against 0.92. Without silica, both were about twice as far off as predicting no change. Against internal photoemission, the conduction edges of insulators other than silica lay 0.5 eV too low on silicon, on average, and 0.5 eV too high on germanium. Barriers for holes were 0.7 eV too high on average, and Al₂O₃'s and HfO₂'s on silicon 0.9 to 2.3 eV too high. Nine of the alloy channels weren't compared, SiGe among them. The channel's gap, which the barrier for electrons subtracts, is unchecked, as are the density, the permittivity and the bonds.", "properties": {}}, "caveats": ["By our own rule, a cell is partly crystallised if its cations' strongest Bragg peak is over half a perfect crystal's. Glassy ones have 0.15 to 0.4 of it, and some lie between.", "The hybrid's gaps of these glasses can miss those of real films by about 2 eV either way. Silica's is 9.9 eV against a measured 8.9 (Afanas'ev and Stesmans, 2000)."], "quench_ps": 13.8, "partly_crystallised": false, "density_g_cm3": 5.874, "optical_permittivity_zz": 4.004, "gap_ev": {"r2scan": 3.824, "hse06": 4.825, "dielectric_dependent_pbe0": 5.562, "dielectric_dependent_pbe0_with_vibrations": 5.571}, "cations": {"La": {"anions_around": 6.529, "median_bond_angstrom": 2.472}, "Si": {"anions_around": 4.0, "median_bond_angstrom": 1.638}}, "largest_force_left_ev_angstrom": 0.27, "structure_from_learned_potential": {"lattice_angstrom": [[11.773, 0.0, 0.0], [0.0, 11.773, 0.0], [0.0, 0.0, 11.773]], "sites_fractional": [["O", 0.2914, 0.0304, 0.618], ["La", 0.3418, 0.6154, 0.6298], ["O", 0.4284, 0.5145, 0.7949], ["O", 0.2761, 0.2638, 0.1601], ["La", 0.6596, 0.4251, 0.1974], ["La", 0.6795, 0.783, 0.4622], ["O", 0.1883, 0.9748, 0.3939], ["La", 0.3997, 0.6805, 0.9296], ["O", 0.7378, 0.3978, 0.3978], ["O", 0.9156, 0.1428, 0.847], ["La", 0.8496, 0.9709, 0.7903], ["O", 0.5755, 0.5821, 0.1307], ["O", 0.464, 0.3385, 0.9311], ["O", 0.7637, 0.685, 0.3096], ["O", 0.3968, 0.0559, 0.2405], ["La", 0.1262, 0.785, 0.3462], ["La", 0.3293, 0.9088, 0.1199], ["La", 0.1227, 0.5128, 0.8204], ["O", 0.3025, 0.7944, 0.2758], ["La", 0.8455, 0.1388, 0.0528], ["O", 0.8372, 0.0715, 0.6257], ["O", 0.0367, 0.6042, 0.3619], ["Si", 0.6273, 0.9802, 0.978], ["La", 0.8788, 0.9911, 0.3607], ["O", 0.5336, 0.2659, 0.1936], ["O", 0.512, 0.913, 0.6047], ["O", 0.8926, 0.8514, 0.1907], ["O", 0.1458, 0.548, 0.6205], ["O", 0.0018, 0.2764, 0.0453], ["La", 0.775, 0.6515, 0.7976], ["Si", 0.3681, 0.4207, 0.8769], ["O", 0.6993, 0.2798, 0.6507], ["La", 0.4081, 0.1847, 0.0479], ["O", 0.1102, 0.195, 0.6782], ["O", 0.4607, 0.7715, 0.0972], ["O", 0.6865, 0.9825, 0.4232], ["O", 0.9899, 0.372, 0.8128], ["O", 0.2872, 0.8477, 0.9367], ["O", 0.2785, 0.4936, 0.2844], ["La", 0.9364, 0.6438, 0.1608], ["La", 0.8803, 0.432, 0.9744], ["La", 0.1525, 0.439, 0.4506], ["La", 0.9023, 0.2962, 0.3259], ["O", 0.5351, 0.2172, 0.4615], ["O", 0.0542, 0.556, 0.022], ["O", 0.3778, 0.4268, 0.5467], ["La", 0.3942, 0.3251, 0.3292], ["O", 0.5245, 0.4727, 0.3467], ["La", 0.1019, 0.2013, 0.8824], ["La", 0.8586, 0.5514, 0.4333], ["O", 0.9861, 0.8624, 0.4759], ["O", 0.6942, 0.0775, 0.9028], ["O", 0.1018, 0.8304, 0.1202], ["O", 0.5179, 0.7843, 0.369], ["O", 0.8049, 0.6442, 0.0153], ["O", 0.7914, 0.1491, 0.2534], ["O", 0.9577, 0.9397, 0.9862], ["La", 0.0323, 0.7213, 0.6171], ["La", 0.3186, 0.2369, 0.6321], ["O", 0.6745, 0.8558, 0.9407], ["O", 0.665, 0.9961, 0.1116], ["O", 0.3001, 0.4939, 0.975], ["La", 0.4313, 0.6372, 0.264], ["O", 0.2697, 0.0984, 0.9294], ["O", 0.0881, 0.3338, 0.2909], ["Si", 0.9918, 0.9162, 0.1183], ["O", 0.4746, 0.793, 0.7856], ["La", 0.5894, 0.4018, 0.5257], ["La", 0.1648, 0.1419, 0.2916], ["O", 0.7402, 0.4651, 0.8252], ["Si", 0.5597, 0.8055, 0.6793], ["O", 0.995, 0.133, 0.4193], ["O", 0.2677, 0.349, 0.8117], ["O", 0.4868, 0.1561, 0.7305], ["La", 0.0968, 0.0239, 0.5726], ["O", 0.4908, 0.0033, 0.9718], ["La", 0.9129, 0.2649, 0.658], ["O", 0.7383, 0.3025, 0.0205], ["La", 0.5949, 0.0963, 0.2792], ["O", 0.5525, 0.6868, 0.6061], ["O", 0.2491, 0.2424, 0.4459], ["O", 0.8675, 0.4638, 0.1966], ["O", 0.2341, 0.6774, 0.7967], ["La", 0.1632, 0.4236, 0.1347], ["La", 0.1024, 0.8009, 0.9002], ["La", 0.6711, 0.7558, 0.1211], ["La", 0.6387, 0.2888, 0.8426], ["O", 0.2444, 0.7604, 0.5167], ["La", 0.377, 0.9855, 0.7955], ["O", 0.0124, 0.0358, 0.1837], ["O", 0.9633, 0.3881, 0.5015], ["O", 0.0413, 0.8954, 0.7328], ["O", 0.8364, 0.6567, 0.5946], ["La", 0.3689, 0.9088, 0.4477], ["O", 0.9731, 0.6653, 0.8015], ["La", 0.632, 0.0956, 0.5947], ["O", 0.6937, 0.8333, 0.6998]]}, "structure_after_r2scan": {"lattice_angstrom": [[12.828, 0.844, 0.338], [0.844, 12.126, -0.52], [0.338, -0.52, 10.585]], "sites_fractional": [["O", 0.331, 0.0163, 0.5958], ["La", 0.2784, 0.594, 0.5439], ["O", 0.4435, 0.4511, 0.8147], ["O", 0.2851, 0.2741, 0.1716], ["La", 0.6544, 0.3633, 0.2527], ["La", 0.6926, 0.8221, 0.4774], ["O", 0.2079, 0.9699, 0.3586], ["La", 0.3914, 0.6531, 0.8649], ["O", 0.7043, 0.3941, 0.466], ["O", 0.9193, 0.1763, 0.861], ["La", 0.9011, 0.0041, 0.7539], ["O", 0.6035, 0.5307, 0.1348], ["O", 0.4544, 0.3646, 0.0237], ["O", 0.7775, 0.7145, 0.3069], ["O", 0.4056, 0.0349, 0.2346], ["La", 0.152, 0.7978, 0.3081], ["La", 0.3579, 0.8987, 0.0808], ["La", 0.1096, 0.5346, 0.8341], ["O", 0.3224, 0.775, 0.2347], ["La", 0.8205, 0.1276, 0.05], ["O", 0.8228, 0.1305, 0.6239], ["O", 0.0313, 0.6565, 0.3344], ["Si", 0.6499, 0.9444, 0.9437], ["La", 0.8826, 0.0464, 0.4157], ["O", 0.5346, 0.2254, 0.214], ["O", 0.5113, 0.8268, 0.5935], ["O", 0.9713, 0.8962, 0.2352], ["O", 0.109, 0.5433, 0.6036], ["O", 0.0279, 0.3133, 0.0858], ["La", 0.8117, 0.6725, 0.8188], ["Si", 0.367, 0.4189, 0.9328], ["O", 0.6569, 0.3111, 0.7268], ["La", 0.4212, 0.1733, 0.0281], ["O", 0.1575, 0.2116, 0.6958], ["O", 0.4767, 0.7181, 0.0408], ["O", 0.6985, 0.0106, 0.457], ["O", 0.996, 0.3976, 0.8071], ["O", 0.3179, 0.8391, 0.8699], ["O", 0.277, 0.5176, 0.3132], ["La", 0.9283, 0.7042, 0.1744], ["La", 0.889, 0.4364, 0.0138], ["La", 0.1056, 0.3529, 0.5465], ["La", 0.942, 0.2887, 0.2953], ["O", 0.5092, 0.2294, 0.5245], ["O", 0.0387, 0.5542, 0.0485], ["O", 0.3215, 0.4042, 0.5676], ["La", 0.3807, 0.3166, 0.3527], ["O", 0.4968, 0.4499, 0.3676], ["La", 0.1001, 0.1914, 0.8989], ["La", 0.7998, 0.5418, 0.4431], ["O", 0.9636, 0.9226, 0.5507], ["O", 0.7054, 0.9971, 0.8222], ["O", 0.1403, 0.8916, 0.084], ["O", 0.5738, 0.8613, 0.3088], ["O", 0.8142, 0.6356, 0.0337], ["O", 0.7859, 0.1739, 0.2644], ["O", 0.9556, 0.9437, 0.9881], ["La", 0.007, 0.712, 0.5602], ["La", 0.3415, 0.232, 0.6591], ["O", 0.6847, 0.8097, 0.9331], ["O", 0.6914, 0.0021, 0.0753], ["O", 0.3082, 0.5351, 0.0125], ["La", 0.4188, 0.5885, 0.2168], ["O", 0.2885, 0.0713, 0.9728], ["O", 0.103, 0.3433, 0.3296], ["Si", 0.0198, 0.9573, 0.1161], ["O", 0.4568, 0.6237, 0.6481], ["La", 0.5462, 0.4206, 0.5799], ["La", 0.1936, 0.1412, 0.262], ["O", 0.7647, 0.4906, 0.8228], ["Si", 0.5049, 0.6953, 0.5424], ["O", 0.0193, 0.1587, 0.4499], ["O", 0.28, 0.3431, 0.8842], ["O", 0.4675, 0.1378, 0.783], ["La", 0.1439, 0.0439, 0.5665], ["O", 0.5211, 0.9691, 0.9572], ["La", 0.8486, 0.3194, 0.6918], ["O", 0.7412, 0.3097, 0.0309], ["La", 0.5959, 0.0576, 0.2798], ["O", 0.4225, 0.6984, 0.4317], ["O", 0.2557, 0.2036, 0.4478], ["O", 0.8364, 0.4463, 0.241], ["O", 0.2292, 0.6545, 0.7814], ["La", 0.1592, 0.4455, 0.176], ["La", 0.1337, 0.8346, 0.8547], ["La", 0.6459, 0.7148, 0.1333], ["La", 0.6201, 0.4187, 0.9257], ["O", 0.1742, 0.7713, 0.5194], ["La", 0.4111, 0.9611, 0.7691], ["O", 0.0098, 0.0902, 0.1635], ["O", 0.9211, 0.4003, 0.5163], ["O", 0.0914, 0.9998, 0.7736], ["O", 0.8209, 0.7063, 0.598], ["La", 0.391, 0.9017, 0.4021], ["O", 0.9905, 0.7131, 0.8], ["La", 0.6327, 0.1344, 0.6547], ["O", 0.623, 0.6381, 0.4984]]}, "run_times": ["r²SCAN and HSE06 on the channel's crystal in our DFT code (8 atoms): 46 s on 16 vCPUs (Intel Xeon).", "melt, quench and vibrations of the glass with PET-MAD, 6 runs (97 atoms): 786 to 857 s each on 4 vCPUs (Intel Xeon).", "r²SCAN relaxation of the glass in our DFT code, 6 runs (97 atoms): 129 to 767 s each on 16 vCPUs (AMD EPYC, Intel Xeon).", "levels of the glass in our DFT code, once with HSE06 and twice with dielectric-dependent PBE0, 6 runs (97 atoms): 252 to 488 s each on 16 vCPUs (AMD EPYC, Intel Xeon).", "melt and quench of the insulator on the channel with PET-MAD, 10 runs (220 atoms): 1,036 to 1,481 s each on 16 vCPUs (AMD EPYC).", "r²SCAN relaxation of the stack in our DFT code, 10 runs (220 atoms): 282 to 571 s each on 16 vCPUs (AMD EPYC, Intel Xeon)."]}